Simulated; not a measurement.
{"property": "hyperfine couplings of a paramagnetic defect, as ESR and ENDOR would see them", "host": "bixbyite In₂O₃", "formula": "In2O3", "defect": "Cr on a site of In", "symbol": "Cr_In", "charge": 2, "spin_S": "1/2", "lies_on": "site 2 of In's 2 kinds (6 O at a mean 2.19 Å in the crystal)", "method": "Every coupling is calculated by DFT, and not measured, in the plane-wave PAW program VASP 6.6.1 (a patched build), with the tensors as in Szász, Hornos, Marsman and Gali (Phys. Rev. B 88, 075202). Each is under its method's name: the screened hybrid HSE06; DD-PBE0, an unscreened hybrid with a share of 1/ε∞ = 0.232 of exact exchange (with ε∞ from r²SCAN in our DFT code); the meta-GGA r²SCAN; or the GGA PBEsol. With less exact exchange a trapped carrier tends to spread further. The cell has 160 sites, on r²SCAN's lattice from our DFT code, with the Γ point alone, a cutoff of 400 eV and the PAW files Cr_pv, In_d and O. The starting structure and the spin came from an earlier search over sites, shapes and spins, in r²SCAN and HSE06 in our DFT code. HSE06 relaxed it at that spin, aiming at forces under 0.05 eV/Å. Each method was then made self-consistent at that one structure and spin, from HSE06's orbitals. The contact term includes VASP's perturbative term for the core's polarisation at Cr and O, which VASP finds with a GGA's potential in every method. It leaves out the frozen core's polarisation at In. The calculation is scalar-relativistic, with no spin–orbit coupling, and so has no g shift and no orbital term. It has no vibrations either. Nuclear spins, moments and abundances are from EasySpin's table, after Stone (IAEA INDC(NDS)-0658 and 0650).", "lab_check": "For transition-metal guests' own nuclei, the method missed its check against 28 measured couplings: HSE06's median error in a coupling's size was 39%, with 8 within 30%. DD-PBE0's was 39%, r²SCAN's 51% and PBEsol's 48%. Even the 16 d³ and d⁵ ions of V to Fe, which have little orbital moment, were all too small in size in HSE06, by 30 to 57%. The 5 d⁷ and d⁸ ions of Co, Ni and Cu, whose orbital term is left out, were all too large, by 15 to 216%. For nuclei other than transition-metal guests' own, the method passed its check against 73 measured couplings of 45 centres: HSE06's median error in a coupling's size was 7%, with 65 within 30%. DD-PBE0's was 7%, r²SCAN's 10% and PBEsol's 19%. HSE06's median error in 16 measured quadrupole couplings' sizes was 8%, and 58 of 71 centres had the point group of their source's model. Signs weren't checked, and many of the measured values were read from abstracts or from others' tables. Another 8 measured centres have no finished calculation.", "known_error": "In tests in HSE06 on a few centres, the largest coupling of the atom with the most spin changed by up to 7% in a cell twice as large (5 centres, in SiC, AlN, Si₃N₄ and HfO₂), by up to 3% with a higher cutoff and finer grids (9 centres), and by under 1% when relaxed further (10). In the first two of those tests, weaker couplings changed by up to 11% and 6%. All of those were at the Γ point. For five more centres in smaller cells of InGaZnO₄, In₂O₃ and ZnO, three of them at a mean-value point, the higher cutoff and finer grids changed none by over 4%. In narrower gaps the spin reaches further, and the errors are larger: for Se⁺ in Si, in PBEsol, 512 sites on a mesh changed the nearest Si's coupling by about 20%, and a weaker one by over a factor of two. Each PAW file was tested on a few small radicals or free ions, against all-electron X2C in PySCF in the same functional, with the coupling's operator by our own code. Each isotope below has VASP's error in a for the worst test with s-like spin, and for the worst with pure p or d spin, whose a comes from polarisation alone, where there was such a test. Those errors are percentages of the all-electron HSE06 value, and a positive one lies on the side away from zero. With p or d spin, much of r²SCAN's and PBEsol's difference from HSE06 in a is this error in the core's treatment, so b and the atoms' spins compare the functionals more fairly. The field gradients weren't tested in that way. Quadrupole couplings of B, Zn, Ga, Ge and In may be somewhat off. Searching 47 defects again, with three times the random moves, found a state that was over 0.1 eV lower at 5 of their 154 stable charges (3%), all in oxides.", "definitions": "Couplings are for H = S·A·I, with the state's whole spin S, and include the sign of the isotope's magnetic moment. The isotropic part a is the contact term. The axial part b is half of the dipolar principal value of largest size, so an axial tensor has a + 2b along its axis and a − b across it. At g = 2, 28.0 MHz splits a line by 1 mT. Vzz is the electric field gradient's principal value of largest size, and η is |Vxx − Vyy|/|Vzz|. In the methods other than HSE06, b and Vzz are from the principal values whose axes lie nearest to HSE06's. An atom's spin is the net spin, in electrons, of all the space that is nearer to it than to any other atom, so a vacancy's is shared among its neighbours. The parts by angular momentum are those within its PAW sphere, which misses much of a diffuse orbital and can take in some of a neighbour's. Places are in Å from the defect's middle. They and the axes are in the Cartesian frame of the primitive cell below. A small v is a vacancy.", "notes": ["For Cr in r²SCAN we replaced the core term by that atom's d spin times the ratio of the two in the other methods. ", "Spin lies in the d shell of Cr. Except in high-spin d⁵ and octahedral d³, the missing orbital term can change its couplings by up to a factor of three, or even their sign."], "structure_in_HSE06": {"in_words": "One Cr lies on a 6-fold site of In, with 6 O at 1.73 to 2.24 Å.", "atoms_as_element_x_y_z_spin": ["Cr 0.00 0.00 0.00 1.17", "O -0.55 -1.10 -1.22 -0.09", "O -0.56 1.10 1.23 -0.09", "O 1.27 -0.87 0.97 0.01", "O 1.27 0.87 -0.97 0.01", "O -1.33 1.36 -1.18 -0.01", "O -1.33 -1.36 1.18 -0.01"]}, "spin_on_all_atoms_by_element": {"HSE06": {"Cr": 1.17, "In": 0.02, "O": -0.19}, "DD-PBE0": {"Cr": 1.15, "In": 0.02, "O": -0.17}, "r²SCAN": {"Cr": 1.12, "In": 0.02, "O": -0.14}, "PBEsol": {"Cr": 1.0, "In": 0.03, "O": -0.03}}, "isotopes": {"⁵³Cr": {"I": "3/2", "γ/2π_MHz/T": -2.411, "Q_barn": -0.15, "natural_abundance_percent": 9.501, "tests_on_radicals": {"with pure d spin": {"all_electron_a_in_HSE06_MHz": 62.9, "VASP's_error_percent": {"HSE06": 1, "r²SCAN": 27, "PBEsol": 7}}}}, "¹¹⁵In": {"I": "9/2", "γ/2π_MHz/T": 9.386, "Q_barn": 0.77, "natural_abundance_percent": 95.71, "tests_on_radicals": {"with s-like spin": {"all_electron_a_in_HSE06_MHz": 3007, "VASP's_error_percent": {"HSE06": -3, "r²SCAN": 0, "PBEsol": 1}}, "with pure p spin": {"all_electron_a_in_HSE06_MHz": -489, "VASP's_error_percent": {"HSE06": -3, "r²SCAN": 2, "PBEsol": -2}}, "VASP's_error_in_b_in_HSE06_percent": 0}}, "¹⁷O": {"I": "5/2", "γ/2π_MHz/T": -5.774, "Q_barn": -0.0256, "natural_abundance_percent": 0.038, "tests_on_radicals": {"with s-like spin": {"all_electron_a_in_HSE06_MHz": -275, "VASP's_error_percent": {"HSE06": 3, "r²SCAN": 15, "PBEsol": 6}}, "with pure p spin": {"all_electron_a_in_HSE06_MHz": -58.8, "VASP's_error_percent": {"HSE06": 5, "r²SCAN": 69, "PBEsol": 19}}, "VASP's_error_in_b_in_HSE06_percent": 2}}}, "about_the_shells": "No symmetry was imposed on the runs. The approximate point group has those of the crystal's operations that keep the nearby atoms within 0.07 Å (0.2 Å in a flexible network, if its bonds match), and the main spins and their couplings within 15%, in HSE06 or on a mesh if one was run. Spins and tensors are averaged over it, since the supercell and its k-point often have less symmetry than the defect. Where they split like nuclei by more than that, the group found is too low. A shell is the nuclei of one element that lie about as far from the defect's middle and whose principal values match within about 5% of the largest, by symmetry or by chance. Its values are their mean, and its place, neighbours and axis are those of one of them. Only the defect's own atoms, those with the most spin and the most strongly coupled are given, and none that lies nearly as close to the defect's image in the next cell. The values are for one frozen structure, whose spin can be gathered on fewer atoms than ESR finds. A real centre that hops or tunnels between like distortions shows their average, and one on another of the host's sites may differ.", "approximate_point_group": "C2", "shells": [{"nucleus": "⁵³Cr", "count": 1, "role": "the defect's own and the one with the most spin in HSE06", "place_Å": "0.00 0.00 0.00", "neighbours": "6 O at 1.73 to 2.24 Å", "spin_on_each_atom": {"HSE06": 1.172, "DD-PBE0": 1.154, "r²SCAN": 1.116, "PBEsol": 1.002}, "spin_in_its_sphere_in_HSE06": {"s": 0.011, "p": 0.009, "d": 1.158}, "isotropic_a_MHz": {"HSE06": 29.0, "DD-PBE0": 28.9, "r²SCAN": 23.1, "PBEsol": 27.4}, "core's_part_of_a_in_HSE06_MHz": 65.8, "axial_b_MHz": {"HSE06": 26.1, "DD-PBE0": 26.1, "r²SCAN": 23.8, "PBEsol": 24.4}, "principal_values_in_HSE06_MHz": [81.2, 10.5, -4.8], "axis_of_b_in_HSE06": "0.00 0.63 0.78", "quadrupole_coupling_eQVzz/h_MHz": {"HSE06": -9.19, "DD-PBE0": -9.28, "r²SCAN": -10.3, "PBEsol": -10.0}, "η_in_HSE06": 0.56}, {"nucleus": "¹¹⁵In", "count": 2, "place_Å": "0.18 2.19 -2.53", "from_the_nearest_atom_with_the_most_spin_Å": 3.35, "neighbours": "6 O at 2.12 to 2.32 Å", "spin_on_each_atom": {"HSE06": 0.004, "DD-PBE0": 0.004, "r²SCAN": 0.005, "PBEsol": 0.007}, "spin_in_its_sphere_in_HSE06": {"s": 0.002, "p": 0.002, "d": 0.001}, "isotropic_a_MHz": {"HSE06": 57.0, "DD-PBE0": 58.2, "r²SCAN": 82.8, "PBEsol": 123}, "axial_b_MHz": {"HSE06": 2.95, "DD-PBE0": 3.01, "r²SCAN": 3.22, "PBEsol": 3.89}, "principal_values_in_HSE06_MHz": [62.9, 54.1, 54.0], "axis_of_b_in_HSE06": "0.13 -0.61 0.78", "quadrupole_coupling_eQVzz/h_MHz": {"HSE06": -95.2, "DD-PBE0": -95.1, "r²SCAN": -90.8, "PBEsol": -92.1}, "η_in_HSE06": 0.68}, {"nucleus": "¹¹⁵In", "count": 2, "place_Å": "-2.37 -0.08 2.53", "from_the_nearest_atom_with_the_most_spin_Å": 3.47, "neighbours": "5 O at 2.14 to 2.17 Å", "spin_on_each_atom": {"HSE06": 0.002, "DD-PBE0": 0.002, "r²SCAN": 0.002, "PBEsol": 0.002}, "spin_in_its_sphere_in_HSE06": {"s": 0.002, "p": 0.001}, "isotropic_a_MHz": {"HSE06": 39.1, "DD-PBE0": 37.8, "r²SCAN": 40.8, "PBEsol": 36.4}, "axial_b_MHz": {"HSE06": 1.21, "DD-PBE0": 1.19, "r²SCAN": 1.07, "PBEsol": 0.97}, "principal_values_in_HSE06_MHz": [41.5, 38.3, 37.5], "axis_of_b_in_HSE06": "0.71 -0.03 -0.70", "quadrupole_coupling_eQVzz/h_MHz": {"HSE06": 253, "DD-PBE0": 252, "r²SCAN": 238, "PBEsol": 242}, "η_in_HSE06": 0.34}, {"nucleus": "¹¹⁵In", "count": 2, "place_Å": "-2.34 2.53 0.27", "from_the_nearest_atom_with_the_most_spin_Å": 3.46, "neighbours": "6 O at 2.10 to 2.47 Å", "spin_on_each_atom": {"HSE06": 0.002, "DD-PBE0": 0.002, "r²SCAN": 0.002, "PBEsol": 0.001}, "spin_in_its_sphere_in_HSE06": {"s": 0.002, "p": 0.001, "d": -0.001}, "isotropic_a_MHz": {"HSE06": 38.3, "DD-PBE0": 36.4, "r²SCAN": 36.1, "PBEsol": 26.6}, "axial_b_MHz": {"HSE06": 1.1, "DD-PBE0": 1.07, "r²SCAN": 0.91, "PBEsol": 0.74}, "principal_values_in_HSE06_MHz": [40.5, 37.6, 36.8], "axis_of_b_in_HSE06": "0.76 -0.64 -0.13", "quadrupole_coupling_eQVzz/h_MHz": {"HSE06": -107, "DD-PBE0": -107, "r²SCAN": -102, "PBEsol": -105}, "η_in_HSE06": 0.69}, {"nucleus": "¹¹⁵In", "count": 2, "place_Å": "0.27 2.90 2.53", "from_the_nearest_atom_with_the_most_spin_Å": 3.86, "neighbours": "6 O at 2.09 to 2.37 Å", "spin_on_each_atom": {"HSE06": 0.001, "DD-PBE0": 0.001, "r²SCAN": 0.001, "PBEsol": 0.001}, "spin_in_its_sphere_in_HSE06": {"s": 0.001, "p": 0.001}, "isotropic_a_MHz": {"HSE06": 28.9, "DD-PBE0": 27.4, "r²SCAN": 31.3, "PBEsol": 29.7}, "axial_b_MHz": {"HSE06": 0.57, "DD-PBE0": 0.58, "r²SCAN": 0.68, "PBEsol": 0.83}, "principal_values_in_HSE06_MHz": [30.0, 28.5, 28.2], "axis_of_b_in_HSE06": "-0.06 0.67 0.74", "quadrupole_coupling_eQVzz/h_MHz": {"HSE06": -192, "DD-PBE0": -192, "r²SCAN": -182, "PBEsol": -180}, "η_in_HSE06": 0.78}, {"nucleus": "¹⁷O", "count": 2, "place_Å": "-0.55 -1.10 -1.22", "from_the_nearest_atom_with_the_most_spin_Å": 1.73, "neighbours": "1 Cr at 1.73 Å and 2 In at 2.38 to 2.49 Å", "spin_on_each_atom": {"HSE06": -0.093, "DD-PBE0": -0.087, "r²SCAN": -0.079, "PBEsol": -0.041}, "spin_in_its_sphere_in_HSE06": {"s": -0.002, "p": -0.087}, "isotropic_a_MHz": {"HSE06": 7.71, "DD-PBE0": 6.87, "r²SCAN": 8.51, "PBEsol": 2.13}, "core's_part_of_a_in_HSE06_MHz": -14.5, "axial_b_MHz": {"HSE06": -8.25, "DD-PBE0": -7.91, "r²SCAN": -7.03, "PBEsol": -4.78}, "principal_values_in_HSE06_MHz": [23.4, -8.79, 8.48], "quadrupole_coupling_eQVzz/h_MHz": {"HSE06": -3.34, "DD-PBE0": -3.3, "r²SCAN": -3.01, "PBEsol": -2.63}, "η_in_HSE06": 0.74}, {"nucleus": "¹⁷O", "count": 2, "place_Å": "1.27 -0.87 0.97", "from_the_nearest_atom_with_the_most_spin_Å": 1.82, "neighbours": "1 Cr at 1.82 Å and 3 In at 2.32 to 2.36 Å", "spin_on_each_atom": {"HSE06": 0.015, "DD-PBE0": 0.017, "r²SCAN": 0.026, "PBEsol": 0.034}, "spin_in_its_sphere_in_HSE06": {"p": 0.003}, "isotropic_a_MHz": {"HSE06": -0.1, "DD-PBE0": -0.24, "r²SCAN": -3.03, "PBEsol": 0.0}, "core's_part_of_a_in_HSE06_MHz": 0.89, "axial_b_MHz": {"HSE06": -8.94, "DD-PBE0": -8.88, "r²SCAN": -8.33, "PBEsol": -8.68}, "principal_values_in_HSE06_MHz": [-18.0, 9.55, 8.12], "axis_of_b_in_HSE06": "0.68 0.58 -0.46", "quadrupole_coupling_eQVzz/h_MHz": {"HSE06": 3.67, "DD-PBE0": 3.64, "r²SCAN": 3.42, "PBEsol": 3.01}, "η_in_HSE06": 0.9}, {"nucleus": "¹¹⁵In", "count": 2, "place_Å": "2.74 0.02 2.54", "from_the_nearest_atom_with_the_most_spin_Å": 3.73, "neighbours": "6 O at 2.16 to 2.33 Å", "spin_on_each_atom": {"HSE06": 0.001, "DD-PBE0": 0.001, "r²SCAN": 0.001, "PBEsol": 0.001}, "spin_in_its_sphere_in_HSE06": {"s": 0.001}, "isotropic_a_MHz": {"HSE06": 15.2, "DD-PBE0": 14.6, "r²SCAN": 16.4, "PBEsol": 14.7}, "axial_b_MHz": {"HSE06": 0.66, "DD-PBE0": 0.67, "r²SCAN": 0.72, "PBEsol": 0.87}, "principal_values_in_HSE06_MHz": [16.5, 14.6, 14.4], "axis_of_b_in_HSE06": "0.60 0.04 0.80", "quadrupole_coupling_eQVzz/h_MHz": {"HSE06": 181, "DD-PBE0": 181, "r²SCAN": 171, "PBEsol": 173}, "η_in_HSE06": 0.49}], "agreement_between_methods": {"about": "Each is against HSE06. The overlap is 1 − Σ|s − s′|/Σ(|s| + |s′|) over all atoms, and is 1 where their spins are the same. The counts and the mean are over the shells above that have a principal value of 5 MHz or more in HSE06, and the mean is of the changes' sizes, in the principal value whose axis lies nearest to that of HSE06's largest. DD-PBE0 has nearly HSE06's share of exact exchange in this host, so their agreement is little test.", "DD-PBE0": {"overlap_of_the_atoms'_spins": 0.99, "shells_with_the_same_sign_of_a": "8 of 8", "same_strongest_shell": true, "mean_change_in_the_largest_principal_value_percent": 3}, "r²SCAN": {"overlap_of_the_atoms'_spins": 0.96, "shells_with_the_same_sign_of_a": "8 of 8", "same_strongest_shell": false, "mean_change_in_the_largest_principal_value_percent": 12}, "PBEsol": {"overlap_of_the_atoms'_spins": 0.87, "shells_with_the_same_sign_of_a": "7 of 8", "same_strongest_shell": false, "mean_change_in_the_largest_principal_value_percent": 27}}, "host_crystal": {"space_group": "Ia-3", "primitive_cell_Å": ["5.0785 5.0785 5.0785", "5.0785 -5.0785 -5.0785", "-5.0785 5.0785 -5.0785"], "supercell_matrix": [[-1, 1, 0], [-1, -1, -2], [-1, -2, -1]], "nearest_image_Å": 14.4}, "run_times": ["a rough start in PBEsol or PBEsol+U, an HSE06 relaxation, and the couplings in HSE06 and then in the three other methods, in VASP (160 atoms): 36,961 s on 32 vCPUs (AMD EPYC)."]}